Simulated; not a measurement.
{"formula": "Cu2HgSnTe2S2", "space_group": "C2", "property": "surface energy and work function", "of": {"face": "(1 1 0)", "terminations": ["Hg, with Te at 0.68 Å beneath it as cut", "S, with Cu at 0.73 Å, S at 1.45 Å and Sn at 1.84 Å beneath it as cut"]}, "method": {"name": "r²SCAN+rVV10 on a slab", "program": "dft", "known_error": "In our r²SCAN tests, work functions were 0.2 eV too low on average and up to 0.7 (37 faces of 16 crystals), and five elements' mean surface energies within 21% of measurement; compounds' are untested."}, "notes": ["The surface stress is rough: in our test on one face of a metal, it went from 0.8 to 1.9 N/m with the mesh and the thickness.", "The cut breaks 5.2 Hg–S (2.61 Å), 2.6 Cu–S (2.27 Å) and 2.6 Cu–Te (2.60 Å) bonds per nm², for the two new faces together.", "The slab's two sides differ, so its energy and stress are their means, and any pair of numbers is in the order of the terminations.", "The slab is bare and stoichiometric. A learned potential (PET-OMat) chose its cut and starting positions, from which r²SCAN+rVV10 relaxed it, with its middle held. A reconstruction may have been missed, and no other thickness was tried.", "The values leave out spin–orbit coupling.", "The remaining notes are on the crystal's structure and ground state.", "r²SCAN+rVV10 puts Cu's and Ag's filled d levels too high, so such a compound's gap is typically 0.6 to 1.1 eV too narrow, and can close."], "caution": "Some of these results are doubtful; see the notes after them.", "values": {"mean_surface_energy_J_per_m2": 0.57, "work_function_eV": [4.99, 5.93], "mean_tensile_surface_stress_averaged_over_directions_N_per_m": 0.7, "outer_atoms_move_out_from_slab_middle_A": [{"Hg": -0.16}, {"S": -0.24}]}, "structure": {"cell": {"a": 12.928, "b": 5.87, "c": 5.886, "beta": 116}, "sites": [["Cu", "4c", 0.2498, 0, 0.3033], ["Hg", "2a", 0, 0.4863, 0], ["Sn", "2b", 0, 0.0386, 0.5], ["Te", "4c", 0.1473, 0.763, 0.8891], ["S", "4c", 0.1383, 0.251, 0.3928]], "relaxed_in": "r²SCAN+rVV10", "starting_structure": "a calculated one from the Open Quantum Materials Database", "slab": {"atoms": 24, "thickness_A": 15.7, "surface_cell": {"a": 5.89, "b": 7.1, "gamma": 113.5}}}, "ground_state": {"method": "r²SCAN+rVV10", "program": "dft", "energy_above_hull_meV_per_atom": 53, "magnetic_order": "none"}, "notes_on_the_results": {"notes": ["Relaxing moves Hg atoms by up to 2.6 Å, so the values are of a face that has rearranged, and may no longer end as it was cut.", "Another cut of this face gives 0.51 J/m², as the mean of its two sides."]}, "run_times": {"this_property": ["The learned potential PET-OMat, first guess at the structure, which DFT may not use (8 atoms): 9 s on 4 vCPUs (AMD EPYC).", "The learned potential PET-OMat, screening and relaxations of candidate slabs, 3 runs (at most 112 atoms): from 65 s (1 face) to 5.8 min (14 faces) on 16 vCPUs (AMD EPYC), summing to 8.6 min.", "r²SCAN+rVV10 relaxation in a fixed cell, 2 runs (cell with vacuum): 6 s (24 atoms, 49 k-points, 5 steps) and 15 s (48 atoms, 21 k-points, 13 steps) on one H100 GPU.", "r²SCAN+rVV10 single point, 2 runs: 2.3 min (8 atoms, 1,200 k-points) and 5.4 min (24 atoms, 100 k-points, cell with vacuum) on 4 vCPUs.", "r²SCAN+rVV10 single point, 2 runs: 76 s (16 atoms, 650 k-points) and 3.7 min (48 atoms, 50 k-points, cell with vacuum) on 16 vCPUs.", "r²SCAN+rVV10 single point with band energies (24 atoms, 100 k-points, bands at 28 k-points, cell with vacuum): 6 s on one H100 GPU.", "r²SCAN+rVV10 relaxation in a fixed cell, 5 runs (cell with vacuum): from 81 s (24 atoms, 42 k-points, 9 steps) to 2.7 min (48 atoms, 24 k-points, 6 steps) on 16 vCPUs, summing to 11 min.", "r²SCAN+rVV10 single point, 9 runs: from 45 s (8 atoms, 1,040 k-points) to 4.6 min (48 atoms, 40 k-points, cell with vacuum) on 16 vCPUs, summing to 17 min.", "r²SCAN+rVV10 single point with band energies, 3 runs (48 atoms, cell with vacuum): from 2.0 min (50 k-points, bands at 18 k-points) to 4.0 min (40 k-points, bands at 17 k-points) on 16 vCPUs, summing to 8.6 min.", "Together these used 14 vCPU-hours and 27 s of an H100.", "These runs were for 7 cuts of its faces together."]}}